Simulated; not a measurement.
{"material": "amorphous GaLaO₃ on GaN", "family": "amorphous insulators on GaN and silicon carbide", "design": {"channel": "GaN", "host": "Ga", "guest": "La", "share": 0.5, "nitrogen": 0}, "what": "one periodic stack of amorphous GaLaO₃ and GaN(0001), with two interfaces", "formula": "Ga142La22H18N120O75", "method": "Quenched from the melt with the learned potential PET-MAD, and partly relaxed in r²SCAN with the channel's inner planes held. The barriers use this stack's line-up, HSE06 edges for the channel, and dielectric-dependent PBE0 edges for the vibrating glass. The channel is two mirrored halves, whose backs are capped with hydrogen and face each other across a gap.", "check_against_measurements": {"summary": "Barriers for holes were compared with 18 photoemission values from three groups, mostly of simple oxides on GaN. A change of insulator within one group's values was 0.63 eV off, against 1.03 eV for predicting no change, but among the metal oxides alone it was hardly better than predicting no change. Barriers for electrons failed the same check (1.6 eV off, no better than no change), and oxynitrides, the interface's own dipole and the other properties are unchecked.", "properties": {"barrier for holes": {"bar": "missed, with an error in a change of 0.63 eV, where 0.5 was allowed and predicting no change gives 1.03", "least_change_taken_as_resolved": "0.65 eV"}}, "failed": {"barrier for electrons": "an error in a change of 1.63 eV, against a bar of 0.50 and 1.60 for predicting no change"}}, "known_limit": "Against 12 measured cases on GaN and SiC, ten of this method's conduction edges were within about 0.8 eV, as often high as low. MgO's was about 3 eV too low, and that of an oxide of Al and Ti 1.5 eV too high. So a change in the barrier for electrons between insulators was no better than predicting none.", "caveats": ["By our own rule, a cell is partly crystallised if its cations' strongest Bragg peak is over half a perfect crystal's. Glassy ones have 0.15 to 0.4 of it, and some lie between.", "The hybrid's gaps of these glasses can miss those of real films by about 2 eV either way. Silica's is 9.9 eV against a measured 8.9 (Afanas'ev and Stesmans, 2000), and MgO's barriers on GaN are 2.3 eV for holes and 0.1 for electrons, against a measured 1.2 and 2.8 (Supardan and colleagues, 2019)."], "against_photoemission": "This very pair wasn't compared. In the check's Ga₂O₃ on GaN, the insulator's conduction edge over the channel's valence edge is 0.38 eV below one group's measured value, and the barrier for holes is within 0.1 eV of one group's measured value. In the check's La₂O₃ on GaN, the barrier for holes is 0.97 eV below one group's measured value. This design may miss by another amount.", "quench_ps": 13.8, "partly_crystallised": false, "strongest_bragg_peak_of_the_cations": 0.209, "barriers_ev": {"electrons": 1.579, "holes": 0.543}, "r2scan_gap_at_one_k_point_ev": 1.736, "largest_force_left_ev_angstrom": 0.11, "structure_from_learned_potential": {"lattice_angstrom": [[9.567, 5.524, 0.0], [-9.567, 5.524, 0.0], [0.0, 0.0, 47.492]], "sites_fractional": [["Ga", 0.9996, 0.5015, 0.5915], ["Ga", 0.1674, 0.8342, 0.5921], ["Ga", 0.0059, 0.9997, 0.5884], ["Ga", 0.1683, 0.3317, 0.5925], ["Ga", 0.3269, 0.6626, 0.5918], ["Ga", 0.335, 0.1646, 0.5914], ["Ga", 0.4987, 0.4968, 0.5902], ["Ga", 0.6629, 0.832, 0.5835], ["Ga", 0.4997, 0.0003, 0.5922], ["Ga", 0.6687, 0.3382, 0.5919], ["Ga", 0.8378, 0.6739, 0.5897], ["Ga", 0.835, 0.1675, 0.5825], ["N", 0.1644, 0.6648, 0.5773], ["N", 0.3362, 0.0005, 0.5773], ["N", 0.1708, 0.1698, 0.5772], ["N", 0.3323, 0.4989, 0.5777], ["N", 0.4953, 0.8305, 0.5776], ["N", 0.502, 0.3319, 0.5771], ["N", 0.6655, 0.6665, 0.5767], ["N", 0.8327, 0.9985, 0.5764], ["N", 0.6682, 0.1698, 0.5777], ["N", 0.834, 0.5024, 0.578], ["N", 0.0037, 0.8343, 0.5755], ["N", 0.0024, 0.3346, 0.5773], ["Ga", 0.1664, 0.6671, 0.5365], ["Ga", 0.3327, 0.9999, 0.5365], ["Ga", 0.1687, 0.1683, 0.5362], ["Ga", 0.3331, 0.5, 0.5365], ["Ga", 0.4967, 0.8327, 0.5356], ["Ga", 0.4998, 0.3324, 0.5362], ["Ga", 0.6664, 0.6645, 0.5351], ["Ga", 0.8347, 0.9994, 0.534], ["Ga", 0.6642, 0.1672, 0.5355], ["Ga", 0.8336, 0.4999, 0.5365], ["Ga", 0.0014, 0.8329, 0.5354], ["Ga", 0.0034, 0.3365, 0.5354], ["N", 0.0, 0.5, 0.5226], ["N", 0.1667, 0.8333, 0.5226], ["N", 0.0, 0.0, 0.5226], ["N", 0.1667, 0.3333, 0.5226], ["N", 0.3333, 0.6667, 0.5226], ["N", 0.3333, 0.1667, 0.5226], ["N", 0.5, 0.5, 0.5226], ["N", 0.6667, 0.8333, 0.5226], ["N", 0.5, 0.0, 0.5226], ["N", 0.6667, 0.3333, 0.5226], ["N", 0.8333, 0.6667, 0.5226], ["N", 0.8333, 0.1667, 0.5226], ["Ga", 0.0, 0.5, 0.4814], ["Ga", 0.1667, 0.8333, 0.4814], ["Ga", 0.0, 0.0, 0.4814], ["Ga", 0.1667, 0.3333, 0.4814], ["Ga", 0.3333, 0.6667, 0.4814], ["Ga", 0.3333, 0.1667, 0.4814], ["Ga", 0.5, 0.5, 0.4814], ["Ga", 0.6667, 0.8333, 0.4814], ["Ga", 0.5, 0.0, 0.4814], ["Ga", 0.6667, 0.3333, 0.4814], ["Ga", 0.8333, 0.6667, 0.4814], ["Ga", 0.8333, 0.1667, 0.4814], ["N", 0.1667, 0.6667, 0.4679], ["N", 0.3333, 1.0, 0.4679], ["N", 0.1667, 0.1667, 0.4679], ["N", 0.3333, 0.5, 0.4679], ["N", 0.5, 0.8333, 0.4679], ["N", 0.5, 0.3333, 0.4679], ["N", 0.6667, 0.6667, 0.4679], ["N", 0.8333, 1.0, 0.4679], ["N", 0.6667, 0.1667, 0.4679], ["N", 0.8333, 0.5, 0.4679], ["N", 0.0, 0.8333, 0.4679], ["N", 1.0, 0.3333, 0.4679], ["Ga", 0.1667, 0.6667, 0.4267], ["Ga", 0.3333, 1.0, 0.4267], ["Ga", 0.1667, 0.1667, 0.4267], ["Ga", 0.3333, 0.5, 0.4267], ["Ga", 0.5, 0.8333, 0.4267], ["Ga", 0.5, 0.3333, 0.4267], ["Ga", 0.6667, 0.6667, 0.4267], ["Ga", 0.8333, 1.0, 0.4267], ["Ga", 0.6667, 0.1667, 0.4267], ["Ga", 0.8333, 0.5, 0.4267], ["Ga", 0.0, 0.8333, 0.4267], ["Ga", 1.0, 0.3333, 0.4267], ["N", 0.0, 0.5, 0.4133], ["N", 0.1667, 0.8333, 0.4133], ["N", 0.0, 0.0, 0.4133], ["N", 0.1667, 0.3333, 0.4133], ["N", 0.3333, 0.6667, 0.4133], ["N", 0.3333, 0.1667, 0.4133], ["N", 0.5, 0.5, 0.4133], ["N", 0.6667, 0.8333, 0.4133], ["N", 0.5, 0.0, 0.4133], ["N", 0.6667, 0.3333, 0.4133], ["N", 0.8333, 0.6667, 0.4133], ["N", 0.8333, 0.1667, 0.4133], ["Ga", 0.0, 0.5, 0.372], ["Ga", 0.1667, 0.8333, 0.372], ["Ga", 0.0, 0.0, 0.372], ["Ga", 0.1667, 0.3333, 0.372], ["Ga", 0.3333, 0.6667, 0.372], ["Ga", 0.3333, 0.1667, 0.372], ["Ga", 0.5, 0.5, 0.372], ["Ga", 0.6667, 0.8333, 0.372], ["Ga", 0.5, 0.0, 0.372], ["Ga", 0.6667, 0.3333, 0.372], ["Ga", 0.8333, 0.6667, 0.372], ["Ga", 0.8333, 0.1667, 0.372], ["N", 0.1667, 0.6667, 0.3586], ["N", 0.3333, 1.0, 0.3586], ["N", 0.1667, 0.1667, 0.3586], ["N", 0.3333, 0.5, 0.3586], ["N", 0.5, 0.8333, 0.3586], ["N", 0.5, 0.3333, 0.3586], ["N", 0.6667, 0.6667, 0.3586], ["N", 0.8333, 1.0, 0.3586], ["N", 0.6667, 0.1667, 0.3586], ["N", 0.8333, 0.5, 0.3586], ["N", 0.0, 0.8333, 0.3586], ["N", 1.0, 0.3333, 0.3586], ["H", 0.3333, 1.0, 0.3371], ["H", 0.1667, 0.1667, 0.3371], ["H", 0.3333, 0.5, 0.3371], ["H", 0.5, 0.8333, 0.3371], ["H", 0.6667, 0.6667, 0.3371], ["H", 0.6667, 0.1667, 0.3371], ["H", 0.8333, 0.5, 0.3371], ["H", 0.0, 0.8333, 0.3371], ["H", 1.0, 0.3333, 0.3371], ["Ga", 0.9998, 0.5016, 0.0005], ["Ga", 0.1647, 0.8274, 0.9997], ["Ga", 0.9998, 0.9959, 0.9977], ["Ga", 0.1666, 0.3307, 0.0073], ["Ga", 0.3325, 0.6663, 0.9992], ["Ga", 0.3322, 0.1595, 0.0], ["Ga", 0.4998, 0.4888, 0.0015], ["Ga", 0.6682, 0.8348, 0.9996], ["Ga", 0.4962, 0.9969, 0.0003], ["Ga", 0.6725, 0.3292, 0.0005], ["Ga", 0.8247, 0.66, 0.9984], ["Ga", 0.8336, 0.1628, 0.0013], ["N", 0.1677, 0.6633, 0.014], ["N", 0.3294, 0.9937, 0.0139], ["N", 0.1671, 0.1635, 0.0133], ["N", 0.3347, 0.4989, 0.0131], ["N", 0.4988, 0.8303, 0.0132], ["N", 0.5012, 0.3248, 0.0143], ["N", 0.6602, 0.6638, 0.0132], ["N", 0.8358, 0.9971, 0.0135], ["N", 0.666, 0.1611, 0.0142], ["N", 0.8332, 0.499, 0.0137], ["N", 0.9966, 0.8271, 0.0125], ["N", 0.9997, 0.3326, 0.0136], ["Ga", 0.1671, 0.6669, 0.0548], ["Ga", 0.3329, 0.9987, 0.0548], ["Ga", 0.1665, 0.1638, 0.0552], ["Ga", 0.3354, 0.5022, 0.0553], ["Ga", 0.5003, 0.8332, 0.0544], ["Ga", 0.5004, 0.3318, 0.055], ["Ga", 0.6668, 0.6671, 0.0544], ["Ga", 0.8339, 0.9991, 0.0545], ["Ga", 0.666, 0.1659, 0.0549], ["Ga", 0.833, 0.5005, 0.0546], ["Ga", 0.9994, 0.8321, 0.0538], ["Ga", 0.9983, 0.3335, 0.0556], ["N", 0.0, 0.5, 0.0682], ["N", 0.1667, 0.8333, 0.0682], ["N", 0.0, 0.0, 0.0682], ["N", 0.1667, 0.3333, 0.0682], ["N", 0.3333, 0.6667, 0.0682], ["N", 0.3333, 0.1667, 0.0682], ["N", 0.5, 0.5, 0.0682], ["N", 0.6667, 0.8333, 0.0682], ["N", 0.5, 0.0, 0.0682], ["N", 0.6667, 0.3333, 0.0682], ["N", 0.8333, 0.6667, 0.0682], ["N", 0.8333, 0.1667, 0.0682], ["Ga", 0.0, 0.5, 0.1094], ["Ga", 0.1667, 0.8333, 0.1094], ["Ga", 0.0, 0.0, 0.1094], ["Ga", 0.1667, 0.3333, 0.1094], ["Ga", 0.3333, 0.6667, 0.1094], ["Ga", 0.3333, 0.1667, 0.1094], ["Ga", 0.5, 0.5, 0.1094], ["Ga", 0.6667, 0.8333, 0.1094], ["Ga", 0.5, 0.0, 0.1094], ["Ga", 0.6667, 0.3333, 0.1094], ["Ga", 0.8333, 0.6667, 0.1094], ["Ga", 0.8333, 0.1667, 0.1094], ["N", 0.1667, 0.6667, 0.1229], ["N", 0.3333, 1.0, 0.1229], ["N", 0.1667, 0.1667, 0.1229], ["N", 0.3333, 0.5, 0.1229], ["N", 0.5, 0.8333, 0.1229], ["N", 0.5, 0.3333, 0.1229], ["N", 0.6667, 0.6667, 0.1229], ["N", 0.8333, 1.0, 0.1229], ["N", 0.6667, 0.1667, 0.1229], ["N", 0.8333, 0.5, 0.1229], ["N", 0.0, 0.8333, 0.1229], ["N", 1.0, 0.3333, 0.1229], ["Ga", 0.1667, 0.6667, 0.1641], ["Ga", 0.3333, 1.0, 0.1641], ["Ga", 0.1667, 0.1667, 0.1641], ["Ga", 0.3333, 0.5, 0.1641], ["Ga", 0.5, 0.8333, 0.1641], ["Ga", 0.5, 0.3333, 0.1641], ["Ga", 0.6667, 0.6667, 0.1641], ["Ga", 0.8333, 1.0, 0.1641], ["Ga", 0.6667, 0.1667, 0.1641], ["Ga", 0.8333, 0.5, 0.1641], ["Ga", 0.0, 0.8333, 0.1641], ["Ga", 1.0, 0.3333, 0.1641], ["N", 0.0, 0.5, 0.1775], ["N", 0.1667, 0.8333, 0.1775], ["N", 0.0, 0.0, 0.1775], ["N", 0.1667, 0.3333, 0.1775], ["N", 0.3333, 0.6667, 0.1775], ["N", 0.3333, 0.1667, 0.1775], ["N", 0.5, 0.5, 0.1775], ["N", 0.6667, 0.8333, 0.1775], ["N", 0.5, 0.0, 0.1775], ["N", 0.6667, 0.3333, 0.1775], ["N", 0.8333, 0.6667, 0.1775], ["N", 0.8333, 0.1667, 0.1775], ["Ga", 0.0, 0.5, 0.2187], ["Ga", 0.1667, 0.8333, 0.2187], ["Ga", 0.0, 0.0, 0.2187], ["Ga", 0.1667, 0.3333, 0.2187], ["Ga", 0.3333, 0.6667, 0.2187], ["Ga", 0.3333, 0.1667, 0.2187], ["Ga", 0.5, 0.5, 0.2187], ["Ga", 0.6667, 0.8333, 0.2187], ["Ga", 0.5, 0.0, 0.2187], ["Ga", 0.6667, 0.3333, 0.2187], ["Ga", 0.8333, 0.6667, 0.2187], ["Ga", 0.8333, 0.1667, 0.2187], ["N", 0.1667, 0.6667, 0.2322], ["N", 0.3333, 1.0, 0.2322], ["N", 0.1667, 0.1667, 0.2322], ["N", 0.3333, 0.5, 0.2322], ["N", 0.5, 0.8333, 0.2322], ["N", 0.5, 0.3333, 0.2322], ["N", 0.6667, 0.6667, 0.2322], ["N", 0.8333, 1.0, 0.2322], ["N", 0.6667, 0.1667, 0.2322], ["N", 0.8333, 0.5, 0.2322], ["N", 0.0, 0.8333, 0.2322], ["N", 1.0, 0.3333, 0.2322], ["H", 0.3333, 1.0, 0.2537], ["H", 0.1667, 0.1667, 0.2537], ["H", 0.3333, 0.5, 0.2537], ["H", 0.5, 0.8333, 0.2537], ["H", 0.6667, 0.6667, 0.2537], ["H", 0.6667, 0.1667, 0.2537], ["H", 0.8333, 0.5, 0.2537], ["H", 0.0, 0.8333, 0.2537], ["H", 1.0, 0.3333, 0.2537], ["O", 0.8276, 0.1645, 0.9627], ["La", 0.494, 0.7809, 0.7366], ["La", 0.9248, 0.0452, 0.7433], ["La", 0.6048, 0.187, 0.8725], ["La", 0.8717, 0.5737, 0.6622], ["O", 0.6685, 0.3439, 0.6317], ["O", 0.1748, 0.3115, 0.8611], ["O", 0.9519, 0.9818, 0.8513], ["La", 0.3338, 0.9821, 0.9272], ["O", 0.2494, 0.019, 0.6921], ["O", 0.5305, 0.004, 0.6293], ["Ga", 0.8166, 0.2563, 0.7214], ["O", 0.9016, 0.4429, 0.8778], ["O", 0.5041, 0.2575, 0.9128], ["La", 0.3164, 0.8568, 0.8414], ["Ga", 0.9935, 0.4098, 0.7789], ["Ga", 0.3002, 0.5802, 0.7873], ["O", 0.7506, 0.125, 0.8496], ["O", 0.1659, 0.8786, 0.7944], ["La", 0.9594, 0.8096, 0.9351], ["O", 0.338, 0.4108, 0.9072], ["O", 0.006, 0.5066, 0.9619], ["O", 0.6784, 0.3277, 0.9615], ["O", 0.212, 0.6144, 0.8571], ["O", 0.2245, 0.1314, 0.8238], ["Ga", 0.8538, 0.8602, 0.6468], ["O", 0.9345, 0.9174, 0.7885], ["O", 0.7872, 0.6546, 0.9609], ["O", 0.9648, 0.217, 0.8993], ["O", 0.6868, 0.739, 0.6662], ["O", 0.2042, 0.5092, 0.6828], ["La", 0.451, 0.6037, 0.6646], ["O", 0.1516, 0.3325, 0.6312], ["Ga", 0.0714, 0.6134, 0.8801], ["O", 0.4661, 0.3412, 0.8581], ["O", 0.0945, 0.1846, 0.7067], ["O", 0.3486, 0.7648, 0.7926], ["O", 0.8324, 0.7946, 0.894], ["La", 0.7265, 0.9382, 0.8799], ["O", 0.688, 0.9655, 0.7716], ["Ga", 0.5134, 0.309, 0.9505], ["O", 0.2196, 0.1006, 0.8888], ["La", 0.7242, 0.1675, 0.6583], ["Ga", 0.1288, 0.1223, 0.8581], ["Ga", 0.1484, 0.3466, 0.9012], ["O", 0.7257, 0.6326, 0.768], ["O", 0.5379, 0.1148, 0.6829], ["O", 0.325, 0.654, 0.9597], ["O", 0.4714, 0.5734, 0.7138], ["La", 0.9319, 0.6833, 0.7983], ["O", 0.3509, 0.1515, 0.9616], ["O", 0.0468, 0.7435, 0.8536], ["La", 0.6931, 0.8159, 0.8051], ["La", 0.8733, 0.3346, 0.9279], ["O", 0.483, 0.371, 0.7425], ["O", 0.3454, 0.1735, 0.6304], ["O", 0.1301, 0.7313, 0.9112], ["Ga", 0.5521, 0.4741, 0.7762], ["O", 0.0015, 0.0008, 0.6258], ["O", 0.7821, 0.6963, 0.8317], ["O", 0.6747, 0.0759, 0.9115], ["O", 0.416, 0.9736, 0.8817], ["Ga", 0.1275, 0.0284, 0.7915], ["La", 0.1442, 0.1353, 0.663], ["Ga", 0.9095, 0.7937, 0.8602], ["La", 0.0966, 0.5766, 0.7203], ["O", 0.5292, 0.7137, 0.8944], ["O", 0.9885, 0.4797, 0.6307], ["O", 0.5104, 0.8284, 0.6888], ["O", 0.502, 0.4823, 0.6283], ["O", 0.1801, 0.8371, 0.6294], ["O", 0.0161, 0.5779, 0.7669], ["La", 0.4082, 0.5748, 0.8593], ["La", 0.4486, 0.1414, 0.7239], ["O", 0.5477, 0.342, 0.7988], ["O", 0.7774, 0.0827, 0.7073], ["O", 0.6779, 0.2406, 0.7437], ["O", 0.4785, 0.1052, 0.8298], ["O", 0.6649, 0.8555, 0.9598], ["La", 0.2475, 0.3507, 0.7339], ["Ga", 0.5005, 0.3276, 0.6445], ["O", 0.1301, 0.4965, 0.9135], ["O", 0.9757, 0.3074, 0.7459], ["O", 0.1692, 0.1505, 0.7626], ["O", 0.4675, 0.574, 0.7912], ["Ga", 0.1446, 0.485, 0.6464], ["O", 0.3082, 0.644, 0.6304], ["La", 0.3435, 0.8979, 0.6621], ["O", 0.7532, 0.5673, 0.7076], ["Ga", 0.8036, 0.7122, 0.7325], ["O", 0.8556, 0.3412, 0.805], ["O", 0.4639, 0.3528, 0.6815], ["O", 0.872, 0.3806, 0.6914], ["Ga", 0.3728, 0.2773, 0.892], ["O", 0.4268, 0.04, 0.7673], ["Ga", 0.5647, 0.4766, 0.7102], ["La", 0.6405, 0.1462, 0.7899], ["O", 0.4989, 0.9929, 0.9612], ["O", 0.7368, 0.8314, 0.7234], ["O", 0.7934, 0.9978, 0.6538], ["Ga", 0.2839, 0.8596, 0.7693], ["O", 0.1731, 0.81, 0.9611], ["O", 0.143, 0.4301, 0.8009], ["O", 0.9931, 0.823, 0.736], ["O", 0.4792, 0.4464, 0.9631], ["Ga", 0.42, 0.2363, 0.8254], ["Ga", 0.1641, 0.6389, 0.9427], ["Ga", 0.6666, 0.0172, 0.9483], ["O", 0.0807, 0.7131, 0.6853], ["Ga", 0.7076, 0.9004, 0.6875], ["O", 0.8406, 0.7011, 0.6273], ["Ga", 0.0818, 0.8674, 0.7016], ["La", 0.9711, 0.3238, 0.8461], ["O", 0.5432, 0.801, 0.8408], ["La", 0.5143, 0.6381, 0.9379], ["O", 0.2871, 0.815, 0.7319], ["O", 0.2732, 0.5652, 0.7485], ["O", 0.0189, 0.9967, 0.9603], ["O", 0.9663, 0.8979, 0.6785]]}, "structure_after_r2scan": {"lattice_angstrom": [[9.567, 5.524, 0.0], [-9.567, 5.524, 0.0], [0.0, 0.0, 47.492]], "sites_fractional": [["Ga", 0.9984, 0.5032, 0.5917], ["Ga", 0.1672, 0.836, 0.5924], ["Ga", 0.0062, 0.0015, 0.5892], ["Ga", 0.1682, 0.3341, 0.5926], ["Ga", 0.3266, 0.6646, 0.5918], ["Ga", 0.334, 0.1659, 0.5918], ["Ga", 0.4979, 0.4988, 0.5906], ["Ga", 0.6635, 0.834, 0.5844], ["Ga", 0.498, 0.0017, 0.5926], ["Ga", 0.6672, 0.34, 0.5924], ["Ga", 0.8377, 0.6762, 0.5905], ["Ga", 0.8349, 0.1686, 0.5837], ["N", 0.1636, 0.6663, 0.5772], ["N", 0.3357, 0.0027, 0.5772], ["N", 0.1704, 0.1716, 0.5773], ["N", 0.3322, 0.5009, 0.5775], ["N", 0.4959, 0.8328, 0.5777], ["N", 0.5011, 0.3336, 0.5772], ["N", 0.6654, 0.668, 0.5769], ["N", 0.833, 0.0002, 0.5764], ["N", 0.6682, 0.1717, 0.578], ["N", 0.8328, 0.5042, 0.5782], ["N", 0.0033, 0.8362, 0.5758], ["N", 0.0018, 0.3361, 0.5774], ["Ga", 0.1661, 0.6673, 0.5367], ["Ga", 0.3327, 0.0003, 0.5367], ["Ga", 0.1687, 0.1685, 0.5365], ["Ga", 0.3331, 0.5002, 0.5367], ["Ga", 0.4969, 0.8329, 0.5359], ["Ga", 0.4996, 0.3326, 0.5365], ["Ga", 0.6665, 0.6648, 0.5355], ["Ga", 0.8347, 0.9997, 0.5345], ["Ga", 0.6644, 0.1675, 0.536], ["Ga", 0.8334, 0.5003, 0.5368], ["Ga", 0.0014, 0.8332, 0.5358], ["Ga", 0.0031, 0.3364, 0.5358], ["N", 0.0, 0.5, 0.5226], ["N", 0.1667, 0.8333, 0.5226], ["N", 0.0, 0.0, 0.5226], ["N", 0.1667, 0.3333, 0.5226], ["N", 0.3333, 0.6667, 0.5226], ["N", 0.3333, 0.1667, 0.5226], ["N", 0.5, 0.5, 0.5226], ["N", 0.6667, 0.8333, 0.5226], ["N", 0.5, 0.0, 0.5226], ["N", 0.6667, 0.3333, 0.5226], ["N", 0.8333, 0.6667, 0.5226], ["N", 0.8333, 0.1667, 0.5226], ["Ga", 0.0, 0.5, 0.4814], ["Ga", 0.1667, 0.8333, 0.4814], ["Ga", 0.0, 0.0, 0.4814], ["Ga", 0.1667, 0.3333, 0.4814], ["Ga", 0.3333, 0.6667, 0.4814], ["Ga", 0.3333, 0.1667, 0.4814], ["Ga", 0.5, 0.5, 0.4814], ["Ga", 0.6667, 0.8333, 0.4814], ["Ga", 0.5, 0.0, 0.4814], ["Ga", 0.6667, 0.3333, 0.4814], ["Ga", 0.8333, 0.6667, 0.4814], ["Ga", 0.8333, 0.1667, 0.4814], ["N", 0.1667, 0.6667, 0.4679], ["N", 0.3333, 1.0, 0.4679], ["N", 0.1667, 0.1667, 0.4679], ["N", 0.3333, 0.5, 0.4679], ["N", 0.5, 0.8333, 0.4679], ["N", 0.5, 0.3333, 0.4679], ["N", 0.6667, 0.6667, 0.4679], ["N", 0.8333, 1.0, 0.4679], ["N", 0.6667, 0.1667, 0.4679], ["N", 0.8333, 0.5, 0.4679], ["N", 0.0, 0.8333, 0.4679], ["N", 1.0, 0.3333, 0.4679], ["Ga", 0.1667, 0.6667, 0.4267], ["Ga", 0.3333, 1.0, 0.4267], ["Ga", 0.1667, 0.1667, 0.4267], ["Ga", 0.3333, 0.5, 0.4267], ["Ga", 0.5, 0.8333, 0.4267], ["Ga", 0.5, 0.3333, 0.4267], ["Ga", 0.6667, 0.6667, 0.4267], ["Ga", 0.8333, 1.0, 0.4267], ["Ga", 0.6667, 0.1667, 0.4267], ["Ga", 0.8333, 0.5, 0.4267], ["Ga", 0.0, 0.8333, 0.4267], ["Ga", 1.0, 0.3333, 0.4267], ["N", 0.0, 0.5, 0.4133], ["N", 0.1667, 0.8333, 0.4133], ["N", 0.0, 0.0, 0.4133], ["N", 0.1667, 0.3333, 0.4133], ["N", 0.3333, 0.6667, 0.4133], ["N", 0.3333, 0.1667, 0.4133], ["N", 0.5, 0.5, 0.4133], ["N", 0.6667, 0.8333, 0.4133], ["N", 0.5, 0.0, 0.4133], ["N", 0.6667, 0.3333, 0.4133], ["N", 0.8333, 0.6667, 0.4133], ["N", 0.8333, 0.1667, 0.4133], ["Ga", 0.0, 0.5, 0.372], ["Ga", 0.1667, 0.8333, 0.372], ["Ga", 0.0, 0.0, 0.372], ["Ga", 0.1667, 0.3333, 0.372], ["Ga", 0.3333, 0.6667, 0.372], ["Ga", 0.3333, 0.1667, 0.372], ["Ga", 0.5, 0.5, 0.372], ["Ga", 0.6667, 0.8333, 0.372], ["Ga", 0.5, 0.0, 0.372], ["Ga", 0.6667, 0.3333, 0.372], ["Ga", 0.8333, 0.6667, 0.372], ["Ga", 0.8333, 0.1667, 0.372], ["N", 0.1667, 0.6667, 0.3586], ["N", 0.3333, 1.0, 0.3586], ["N", 0.1667, 0.1667, 0.3586], ["N", 0.3333, 0.5, 0.3586], ["N", 0.5, 0.8333, 0.3586], ["N", 0.5, 0.3333, 0.3586], ["N", 0.6667, 0.6667, 0.3586], ["N", 0.8333, 1.0, 0.3586], ["N", 0.6667, 0.1667, 0.3586], ["N", 0.8333, 0.5, 0.3586], ["N", 0.0, 0.8333, 0.3586], ["N", 1.0, 0.3333, 0.3586], ["H", 0.3333, 1.0, 0.3371], ["H", 0.1667, 0.1667, 0.3371], ["H", 0.3333, 0.5, 0.3371], ["H", 0.5, 0.8333, 0.3371], ["H", 0.6667, 0.6667, 0.3371], ["H", 0.6667, 0.1667, 0.3371], ["H", 0.8333, 0.5, 0.3371], ["H", 0.0, 0.8333, 0.3371], ["H", 1.0, 0.3333, 0.3371], ["Ga", 0.9998, 0.5032, 0.0004], ["Ga", 0.1649, 0.8303, 0.9996], ["Ga", 0.0002, 0.9978, 0.9979], ["Ga", 0.1672, 0.3323, 0.0067], ["Ga", 0.3313, 0.6687, 0.9996], ["Ga", 0.3335, 0.1624, 0.9997], ["Ga", 0.5021, 0.4928, 0.0011], ["Ga", 0.6685, 0.8363, 0.9991], ["Ga", 0.4966, 0.9986, 1.0], ["Ga", 0.6729, 0.3312, 0.0002], ["Ga", 0.828, 0.663, 0.9986], ["Ga", 0.8337, 0.1643, 0.001], ["N", 0.1669, 0.6655, 0.0142], ["N", 0.3306, 0.9964, 0.0138], ["N", 0.1683, 0.1657, 0.0134], ["N", 0.3355, 0.5009, 0.013], ["N", 0.4995, 0.8322, 0.0132], ["N", 0.5021, 0.328, 0.0141], ["N", 0.6624, 0.6667, 0.0132], ["N", 0.8355, 0.9987, 0.0135], ["N", 0.6661, 0.1628, 0.0141], ["N", 0.8335, 0.5001, 0.0139], ["N", 0.998, 0.83, 0.013], ["N", 0.0003, 0.3339, 0.0136], ["Ga", 0.1669, 0.6672, 0.0547], ["Ga", 0.333, 0.999, 0.0545], ["Ga", 0.1667, 0.1642, 0.055], ["Ga", 0.3355, 0.5023, 0.055], ["Ga", 0.5005, 0.8337, 0.0542], ["Ga", 0.5006, 0.3322, 0.0547], ["Ga", 0.667, 0.6676, 0.0542], ["Ga", 0.8336, 0.9991, 0.0543], ["Ga", 0.6658, 0.1661, 0.0547], ["Ga", 0.833, 0.5006, 0.0545], ["Ga", 0.9996, 0.8324, 0.0538], ["Ga", 0.9983, 0.3336, 0.0553], ["N", 0.0, 0.5, 0.0682], ["N", 0.1667, 0.8333, 0.0682], ["N", 0.0, 0.0, 0.0682], ["N", 0.1667, 0.3333, 0.0682], ["N", 0.3333, 0.6667, 0.0682], ["N", 0.3333, 0.1667, 0.0682], ["N", 0.5, 0.5, 0.0682], ["N", 0.6667, 0.8333, 0.0682], ["N", 0.5, 0.0, 0.0682], ["N", 0.6667, 0.3333, 0.0682], ["N", 0.8333, 0.6667, 0.0682], ["N", 0.8333, 0.1667, 0.0682], ["Ga", 0.0, 0.5, 0.1094], ["Ga", 0.1667, 0.8333, 0.1094], ["Ga", 0.0, 0.0, 0.1094], ["Ga", 0.1667, 0.3333, 0.1094], ["Ga", 0.3333, 0.6667, 0.1094], ["Ga", 0.3333, 0.1667, 0.1094], ["Ga", 0.5, 0.5, 0.1094], ["Ga", 0.6667, 0.8333, 0.1094], ["Ga", 0.5, 0.0, 0.1094], ["Ga", 0.6667, 0.3333, 0.1094], ["Ga", 0.8333, 0.6667, 0.1094], ["Ga", 0.8333, 0.1667, 0.1094], ["N", 0.1667, 0.6667, 0.1229], ["N", 0.3333, 1.0, 0.1229], ["N", 0.1667, 0.1667, 0.1229], ["N", 0.3333, 0.5, 0.1229], ["N", 0.5, 0.8333, 0.1229], ["N", 0.5, 0.3333, 0.1229], ["N", 0.6667, 0.6667, 0.1229], ["N", 0.8333, 1.0, 0.1229], ["N", 0.6667, 0.1667, 0.1229], ["N", 0.8333, 0.5, 0.1229], ["N", 0.0, 0.8333, 0.1229], ["N", 1.0, 0.3333, 0.1229], ["Ga", 0.1667, 0.6667, 0.1641], ["Ga", 0.3333, 1.0, 0.1641], ["Ga", 0.1667, 0.1667, 0.1641], ["Ga", 0.3333, 0.5, 0.1641], ["Ga", 0.5, 0.8333, 0.1641], ["Ga", 0.5, 0.3333, 0.1641], ["Ga", 0.6667, 0.6667, 0.1641], ["Ga", 0.8333, 1.0, 0.1641], ["Ga", 0.6667, 0.1667, 0.1641], ["Ga", 0.8333, 0.5, 0.1641], ["Ga", 0.0, 0.8333, 0.1641], ["Ga", 1.0, 0.3333, 0.1641], ["N", 0.0, 0.5, 0.1775], ["N", 0.1667, 0.8333, 0.1775], ["N", 0.0, 0.0, 0.1775], ["N", 0.1667, 0.3333, 0.1775], ["N", 0.3333, 0.6667, 0.1775], ["N", 0.3333, 0.1667, 0.1775], ["N", 0.5, 0.5, 0.1775], ["N", 0.6667, 0.8333, 0.1775], ["N", 0.5, 0.0, 0.1775], ["N", 0.6667, 0.3333, 0.1775], ["N", 0.8333, 0.6667, 0.1775], ["N", 0.8333, 0.1667, 0.1775], ["Ga", 0.0, 0.5, 0.2187], ["Ga", 0.1667, 0.8333, 0.2187], ["Ga", 0.0, 0.0, 0.2187], ["Ga", 0.1667, 0.3333, 0.2187], ["Ga", 0.3333, 0.6667, 0.2187], ["Ga", 0.3333, 0.1667, 0.2187], ["Ga", 0.5, 0.5, 0.2187], ["Ga", 0.6667, 0.8333, 0.2187], ["Ga", 0.5, 0.0, 0.2187], ["Ga", 0.6667, 0.3333, 0.2187], ["Ga", 0.8333, 0.6667, 0.2187], ["Ga", 0.8333, 0.1667, 0.2187], ["N", 0.1667, 0.6667, 0.2322], ["N", 0.3333, 1.0, 0.2322], ["N", 0.1667, 0.1667, 0.2322], ["N", 0.3333, 0.5, 0.2322], ["N", 0.5, 0.8333, 0.2322], ["N", 0.5, 0.3333, 0.2322], ["N", 0.6667, 0.6667, 0.2322], ["N", 0.8333, 1.0, 0.2322], ["N", 0.6667, 0.1667, 0.2322], ["N", 0.8333, 0.5, 0.2322], ["N", 0.0, 0.8333, 0.2322], ["N", 1.0, 0.3333, 0.2322], ["H", 0.3333, 1.0, 0.2537], ["H", 0.1667, 0.1667, 0.2537], ["H", 0.3333, 0.5, 0.2537], ["H", 0.5, 0.8333, 0.2537], ["H", 0.6667, 0.6667, 0.2537], ["H", 0.6667, 0.1667, 0.2537], ["H", 0.8333, 0.5, 0.2537], ["H", 0.0, 0.8333, 0.2537], ["H", 1.0, 0.3333, 0.2537], ["O", 0.8272, 0.1663, 0.9627], ["La", 0.494, 0.8007, 0.7365], ["La", 0.9255, 0.0544, 0.7416], ["La", 0.605, 0.196, 0.8717], ["La", 0.8579, 0.5669, 0.6629], ["O", 0.6647, 0.3487, 0.6321], ["O", 0.1768, 0.3251, 0.8603], ["O", 0.9541, 0.9954, 0.8508], ["La", 0.3358, 0.9898, 0.9265], ["O", 0.241, 0.0237, 0.6927], ["O", 0.5237, 0.0076, 0.6296], ["Ga", 0.8113, 0.2635, 0.7212], ["O", 0.9072, 0.4539, 0.8781], ["O", 0.506, 0.2667, 0.9122], ["La", 0.3101, 0.8698, 0.8404], ["Ga", 0.9919, 0.4225, 0.7783], ["Ga", 0.2984, 0.5915, 0.7874], ["O", 0.7538, 0.1395, 0.8488], ["O", 0.1643, 0.8913, 0.7937], ["La", 0.9582, 0.8178, 0.9341], ["O", 0.342, 0.4221, 0.9066], ["O", 0.0056, 0.5074, 0.962], ["O", 0.6788, 0.3297, 0.9614], ["O", 0.2171, 0.6288, 0.8571], ["O", 0.2254, 0.144, 0.8229], ["Ga", 0.8521, 0.8655, 0.6472], ["O", 0.936, 0.9368, 0.7875], ["O", 0.8003, 0.6595, 0.9612], ["O", 0.9698, 0.2236, 0.8995], ["O", 0.6861, 0.7416, 0.6667], ["O", 0.2022, 0.5194, 0.6823], ["La", 0.4491, 0.6124, 0.6649], ["O", 0.1529, 0.3387, 0.6312], ["Ga", 0.0738, 0.6268, 0.8793], ["O", 0.4698, 0.3535, 0.8574], ["O", 0.0943, 0.2022, 0.7057], ["O", 0.3438, 0.7746, 0.7931], ["O", 0.8377, 0.805, 0.8929], ["La", 0.7322, 0.9503, 0.8789], ["O", 0.6856, 0.9792, 0.7707], ["Ga", 0.517, 0.3173, 0.9498], ["O", 0.2223, 0.1141, 0.888], ["La", 0.7154, 0.1686, 0.659], ["Ga", 0.1312, 0.1359, 0.8574], ["Ga", 0.1526, 0.3578, 0.9001], ["O", 0.7189, 0.6457, 0.7675], ["O", 0.5289, 0.1263, 0.6829], ["O", 0.3193, 0.6583, 0.9605], ["O", 0.4694, 0.5858, 0.7137], ["La", 0.9302, 0.698, 0.7955], ["O", 0.3548, 0.1599, 0.9615], ["O", 0.0519, 0.7573, 0.8532], ["La", 0.6952, 0.8305, 0.8038], ["La", 0.8773, 0.3378, 0.9272], ["O", 0.4769, 0.3821, 0.7428], ["O", 0.343, 0.1783, 0.6306], ["O", 0.1287, 0.7393, 0.9112], ["Ga", 0.547, 0.4863, 0.7763], ["O", 0.0006, 0.0056, 0.6264], ["O", 0.7879, 0.7116, 0.8304], ["O", 0.6764, 0.0838, 0.9114], ["O", 0.4146, 0.9826, 0.8815], ["Ga", 0.1289, 0.043, 0.7905], ["La", 0.1441, 0.1452, 0.6635], ["Ga", 0.9141, 0.8072, 0.8589], ["La", 0.0954, 0.5858, 0.7195], ["O", 0.5344, 0.7257, 0.8943], ["O", 0.9845, 0.4817, 0.6306], ["O", 0.5088, 0.8391, 0.6878], ["O", 0.5, 0.4879, 0.6286], ["O", 0.181, 0.8445, 0.6294], ["O", 0.0192, 0.5919, 0.7661], ["La", 0.4147, 0.5916, 0.8578], ["La", 0.4389, 0.151, 0.7249], ["O", 0.5463, 0.3531, 0.798], ["O", 0.7724, 0.0909, 0.7061], ["O", 0.6729, 0.2517, 0.743], ["O", 0.478, 0.1167, 0.8292], ["O", 0.6617, 0.8561, 0.9596], ["La", 0.246, 0.3655, 0.7337], ["Ga", 0.4961, 0.3321, 0.6451], ["O", 0.1345, 0.5045, 0.9141], ["O", 0.9715, 0.3176, 0.7455], ["O", 0.1734, 0.1612, 0.7608], ["O", 0.4637, 0.5837, 0.793], ["Ga", 0.1425, 0.4904, 0.646], ["O", 0.3058, 0.6481, 0.6301], ["La", 0.3389, 0.906, 0.6633], ["O", 0.7466, 0.5722, 0.7078], ["Ga", 0.7955, 0.7201, 0.7317], ["O", 0.8547, 0.3577, 0.8045], ["O", 0.4558, 0.3615, 0.6815], ["O", 0.8669, 0.3862, 0.6909], ["Ga", 0.3771, 0.2894, 0.8912], ["O", 0.4275, 0.0428, 0.7665], ["Ga", 0.5582, 0.4846, 0.7103], ["La", 0.6414, 0.1601, 0.7895], ["O", 0.4989, 0.9956, 0.961], ["O", 0.7312, 0.8411, 0.7231], ["O", 0.7836, 0.9989, 0.6521], ["Ga", 0.2786, 0.8653, 0.7687], ["O", 0.1724, 0.8157, 0.9611], ["O", 0.1396, 0.4407, 0.8005], ["O", 0.9844, 0.8311, 0.7364], ["O", 0.4875, 0.4578, 0.9626], ["Ga", 0.4206, 0.2486, 0.8247], ["Ga", 0.1601, 0.6449, 0.9425], ["Ga", 0.6665, 0.0201, 0.9477], ["O", 0.0644, 0.7177, 0.6855], ["Ga", 0.7054, 0.9055, 0.6867], ["O", 0.8417, 0.7067, 0.6279], ["Ga", 0.0713, 0.8736, 0.7017], ["La", 0.9733, 0.338, 0.845], ["O", 0.5546, 0.8158, 0.8408], ["La", 0.498, 0.6403, 0.9368], ["O", 0.2817, 0.8244, 0.731], ["O", 0.2746, 0.5802, 0.7488], ["O", 0.0192, 0.0018, 0.9607], ["O", 0.9591, 0.918, 0.6805]]}, "definitions": "The barrier for holes is the channel's valence edge less the insulator's, and that for electrons is the insulator's conduction edge less the channel's. By our own rule, the glass's valence edge passes over one filled level for every 20 anions, which in oxides usually puts it 0.2 to 0.7 eV under the highest, and with nitrogen can put it further. Its conduction edge passes over up to as many empty levels that are spread over fewer than ten atoms.", "run_times": ["r²SCAN and HSE06 on the channel's crystal (4 atoms): 11 s on 16 vCPUs (Intel Xeon).", "melt, quench and vibrations of the glass with PET-MAD, 6 runs (105 atoms): 1,977 to 2,139 s each on 4 vCPUs (AMD EPYC).", "r²SCAN relaxation of the glass in the DFT code, 6 runs (105 atoms): 121 to 1,697 s each on 16 vCPUs (AMD EPYC).", "levels of the glass in the DFT code, once with HSE06 and twice with dielectric-dependent PBE0, 6 runs (105 atoms): 342 to 593 s each on 16 vCPUs (AMD EPYC, Intel Xeon).", "melt and quench of the insulator on the channel with PET-MAD, 10 runs (287 atoms): 751 to 4,426 s each on 16 vCPUs (AMD EPYC, Intel Xeon).", "r²SCAN relaxation of the stack in the DFT code, 10 runs (377 atoms): 345 to 1,064 s each on 16 vCPUs (AMD EPYC, Intel Xeon)."]}